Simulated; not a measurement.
{"formula": "La3Mg2", "space_group": "I4/mmm", "property": "electric field gradients and quadrupole couplings", "method": {"name": "r²SCAN", "program": "dft", "known_error": "In our tests on 74 crystals, none a known magnet or with a U, 83 quadrupole couplings lay typically 10% from the measured ones, but small ones can be far off, and in four salts with nearly degenerate d orbitals Fe's Mössbauer splittings were mostly 1.6 to 3 times too large."}, "notes": ["The gradients are for atoms at rest. Vzz is the tensor's principal value of largest size. A coupling is the size of eQVzz/h, for the isotope's tabulated quadrupole moment Q (Stone, IAEA, INDC(NDS)-0833, 2021). A site's number counts its element's sites in the structure's order.", "The gradients are those of the magnetic state, whose order, uneven filling of the orbitals or slight distortion can give a site a gradient or an asymmetry that the structure's symmetry forbids. Where it makes a site's atoms differ, the largest is given. An NQR line leaves out the hyperfine field of that order, which would split it."], "caution": "Some of these results are doubtful; see the notes after them.", "structure": {"cell": {"a": 4.004, "c": 20.6}, "sites": [["La", "2a", 0, 0, 0], ["La", "4e", 0, 0, 0.1889], ["Mg", "4e", 0, 0, 0.4048]], "relaxed_in": "r²SCAN", "starting_structure": "a calculated one from the Alexandria database"}, "values": {"sites": {"La1": {"Vzz_1e21_V_per_m2": 4.3, "asymmetry": 0.0, "Vzz_axis": "along c", "isotope": "139La", "quadrupole_coupling_size_MHz": 21.4, "highest_NQR_line_MHz": 4.59}, "La2": {"Vzz_1e21_V_per_m2": 2.87, "asymmetry": 0.0, "Vzz_axis": "along c", "isotope": "139La", "quadrupole_coupling_size_MHz": 14.3, "highest_NQR_line_MHz": 3.07}, "Mg": {"Vzz_1e21_V_per_m2": -0.02}}}, "ground_state": {"method": "r²SCAN", "program": "dft", "energy_above_hull_meV_per_atom": 11, "magnetic_order": "antiferromagnetic", "kind_of_order_is_decided_in_this_method": false}, "notes_on_the_results": {"notes": ["At Mg, a coarser mesh of k-points may change the gradient by up to a quarter, or by 0.04 × 10²¹ V/m² where it is small.", "At Mg the asymmetry comes out as 0.00, and 25Mg's coupling and highest NQR line as 0.079 and 0.024 MHz. Only Vzz is given as a value, and it shows only that the gradient is near zero, since in a metal so small a one may be mostly the k-mesh's noise.", "The remaining notes are on the crystal's structure and ground state.", "The magnetic order is undecided, since the lowest states are too close to rank with confidence. DFT often gives a metal weak moments that the real one lacks, so this one's may not be real."]}, "run_times": {"this_property": ["r²SCAN single point with electric field gradients, 2 runs (10 atoms, spin-polarised): 30 s (576 k-points) and 38 s (1,200 k-points) on 16 vCPUs (AMD EPYC)."]}}